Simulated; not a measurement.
{"formula": "ZrTiNb", "space_group": "C2/m", "property": "optical response and colour of a metal", "method": {"name": "r²SCAN", "program": "dft", "known_error": "In our tests on 21 metals, its reflectance near 633 nm missed the measured one by 4 percentage points in the median, but by 19 to 28 in copper, TiN and AuAl₂, and in an earlier test by 38 in VN."}, "notes": ["The spectrum is that of independent particles, without local fields or spin–orbit coupling. The free electrons' damping isn't calculated, but taken as 0.1 eV. The transitions between bands are smeared by 0.1 eV, and their lifetimes, which would smooth peaks and dips, are left out.", "A reflectance is a flat surface's at normal incidence, and the colour is that of its mirror reflection in daylight. They and ε are means over polarisations. The film is free-standing and has that mean ε, and the sunlight is AM1.5G. The sphere is far smaller than the wavelength, and a value for a range is a mean over photon energy.", "The lowest plasmon is taken as the first energy at which ε₁ rises through zero with an ε₂ under 2, or under 5 if that zero is sharp. The strongest peak of energy loss can lie far higher. Over 8 eV ε₁ often grazes zero, so the plasmon can be many eV wide, and another zero could have counted. Its energy hasn't been tested against measurement."], "structure": {"cell": {"a": 10.444, "b": 3.365, "c": 7.019, "beta": 107.89}, "sites": [["Zr", "4i", 0.1659, 0, 0.1062], ["Ti", "4i", 0.1455, 0, 0.5407], ["Nb", "4i", 0.4734, 0, 0.2511]], "relaxed_in": "r²SCAN", "starting_structure": "a calculated one from the Alexandria database"}, "values": {"unscreened_plasma_energy_of_free_electrons_eV": 3.43, "least_unscreened_plasma_energy_over_polarisations_eV": 2.75, "polarisation_of_plasmon_and_onset": "in the direction in which the crystal conducts best", "lowest_plasmon_eV": 9.81, "interband_onset_eV": null, "reflectance_percent": {"450 nm": 55, "550 nm": 58, "633 nm": 60, "650 nm": 61}, "permittivity_at_633_nm": {"ε1": -4.8, "ε2": 24}, "interband_ε2": {"0.5 eV": 123, "0.75 eV": 84, "1 eV": 56, "1.25 eV": 42, "1.5 eV": 32, "2 eV": 23, "3 eV": 17, "5 eV": 9.0}, "plasmonic_quality_−ε1/ε2_at_633_nm": 0.2, "colour_CIELAB": {"L*": 81, "a*": 0, "b*": 3, "C*": 3}, "sunlight_absorbed_by_an_opaque_piece_percent": 35, "daylight_through_a_10_nm_film_percent": 20, "width_of_hyperbolic_range_eV": 0.0, "absorption_of_a_small_sphere_in_water_um2_per_um3": {"400 to 700 nm": 13, "700 to 1350 nm": 3.9}, "mean_interband_ε2_from_800_to_2500_nm": 63}, "ground_state": {"method": "r²SCAN", "program": "dft", "energy_above_hull_meV_per_atom": 90, "magnetic_order": "none"}, "notes_on_the_results": {"notes": ["The free electrons' plasma energy is 3.43 eV (4.1 along b, 3.2 at 12° from c and 2.7 at 30° from a). The plasmon is given for light polarised in the direction in which the crystal conducts best. With the transitions between bands, the lowest plasmon lies at 9.81 eV, where that polarisation's ε₁ rises through zero and ε₂, with the free electrons' part, is 1.7.", "For light polarised in the direction in which the crystal conducts best, the ε₂ of the transitions between bands is already over 1 at 0.3 eV, the lowest energy that is looked at, so no onset is given. A clear window, in which it stays under 1 just above the plasmon, is looked for only where the plasmon lies under 5 eV.", "At 633 nm, depending on the polarisation, the reflectance runs from 58 to 62%, a contrast of 4 points.", "The absorption of a small sphere of it in water has no strong, clear peak between 0.5 and 5 eV, but rises to 53 μm² per μm³ by 5 eV. The sphere's plasmon needs ε₁ near −3.5 and a small ε₂.", "From 0.3 eV, the lowest energy that is looked at, to 0.59 eV, ε₁ is negative for one polarisation and positive for another, and that is the widest of several such stretches. But to count as hyperbolic it has to be larger in size than ε₂ in both, and no such range is 0.05 eV wide. Within that stretch it comes nearest at 0.35 eV, where ε is −61 + 183i along b and 49 + 147i nearly perpendicular to the bc plane."]}, "run_times": {"this_property": ["r²SCAN single point with independent-particle optics (6 atoms, 540 k-points, 270-point k-mesh for the optics, 103 bands, k·p interpolation between the k-points): 57 s on 4 vCPUs (AMD EPYC)."]}}